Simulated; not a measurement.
{"formula": "TmMn2", "space_group": "P6_3/mmc", "property": "surface energy and work function", "of": {"face": "(1 0 -1 1)", "terminations": ["half a plane of Mn, with Tm at 0.09 Å beneath it as cut", "half a plane of Mn, with Mn at 0.43 Å and TmMn at 0.76 Å beneath it as cut"]}, "method": {"name": "r²SCAN on a slab", "program": "our DFT code", "known_error": "In our r²SCAN tests on four faces of Fe and Ni, work functions were 0.25 to 1.0 eV too low, and Fe's mean surface energy matched measurement; other magnets' are untested."}, "notes": ["The slab was started in the crystal's magnetic order, and no other was tried at the face.", "The surface stress is rough: in our test on one face of a metal, it went from 0.8 to 1.9 N/m with the mesh and the thickness.", "The moments are sizes, for each element's outermost atoms, however deep those lie. Each is within a sphere whose radius is about 0.4 of its atom's shortest bond, so a change in that bond at the face changes the value by that alone.", "The cut leaves half of one plane on each side, and a face that ends in a whole plane can have very different values.", "The slab's two sides differ, so its energy and stress are their means, and any pair of numbers is in the order of the terminations.", "The slab is bare and stoichiometric. A learned potential (PET-OMat) chose its cut and starting positions, from which r²SCAN relaxed it, with its middle held. A reconstruction may have been missed, and no other thickness was tried.", "The remaining notes are on the crystal's structure and ground state.", "A real form can lie above another if it is made at high pressure or temperature. DFT can also misrank two forms, as r²SCAN puts rutile above anatase, and hcp Co above bcc.", "Tm is calculated as trivalent, with its 4f electrons held in the core, so their moment and levels are left out. Its PAW file is pslibrary's, regenerated with an added f projector that was set by agreement with VASP.", "r²SCAN can give a metal moments that are too large, or that the real one lacks, and can choose the wrong order.", "r²SCAN's large moments on Mn made several metals' volumes over 5% too large in our tests."], "caution": "The crystal's structure or ground state is in some doubt; see the notes after the results.", "structure": {"cell": {"a": 5.459, "c": 8.935}, "sites": [["Tm", "4f", "1/3", "2/3", 0.0622], ["Mn", "2a", 0, 0, 0], ["Mn", "6h", 0.832, 0.664, 0.25]], "relaxed_in": "r²SCAN", "starting_structure": "a calculated one from the Materials Project", "slab": {"atoms": 72, "thickness_A": 12.6, "surface_cell": {"a": 10.48, "b": 10.89, "gamma": 74.7}}}, "values": {"mean_surface_energy_J_per_m2": 1.6, "work_function_eV": [2.91, 3.45], "mean_tensile_surface_stress_averaged_over_directions_N_per_m": 0.9, "outer_atoms_move_out_from_slab_middle_A": [{"Mn": -0.23}, {"Mn": -0.14}], "moment_within_spheres_of_topmost_atoms_μB": [{"Mn": 4.03}, {"Mn": 4.11}], "their_moment_within_spheres_in_the_crystal_μB": [{"Mn": 3.81}, {"Mn": 3.81}]}, "ground_state": {"method": "r²SCAN", "program": "our DFT code", "energy_above_hull_meV_per_atom": 10, "magnetic_order_without_4f_moments": "antiferromagnetic"}, "notes_on_the_results": {"notes": ["The cut breaks 32.7 Tm–Mn (3.13 to 3.30 Å), 14.5 Mn–Mn (2.66 to 2.81 Å) and 9.1 Tm–Tm (3.33 to 3.36 Å) bonds per nm², for the two new faces together.", "Another cut of this face gives 1.63 J/m², as the mean of its two sides.", "The remaining notes are on the crystal's structure and ground state.", "The crystal lies 10 meV per atom above another structure of this formula, one built by analogy with a form of TmFe₂, in space group Fd-3m.", "A non-collinear magnetic order, of which none was calculated, is likely to be lower.", "In its magnetic order, a distortion strains the crystal by up to 0.5% and shifts atoms by up to 0.10 Å, which is averaged out in the structure that is given."]}, "run_times": {"this_property": ["The learned potential PET-OMat, first guess at the structure, which DFT may not use (24 atoms): 9 s on 4 vCPUs (Intel Xeon).", "The learned potential PET-OMat, screening and relaxations of candidate slabs, 3 runs (at most 96 atoms): from 73 s (1 face) to 4.1 min (8 faces) on 16 vCPUs, summing to 6.5 min.", "Our DFT code, r²SCAN relaxation in a fixed cell, 3 runs (spin-polarised, cell with vacuum): from 6.7 min (48 atoms, 35 k-points, 7 steps) to 13 min (48 atoms, 28 k-points, 7 steps) on 16 vCPUs, summing to 29 min.", "Our DFT code, r²SCAN relaxation in a fixed cell (72 atoms, 16 k-points, spin-polarised, cell with vacuum, 8 steps): 32 min on 32 vCPUs (Intel Xeon).", "Our DFT code, r²SCAN single point, 7 runs (spin-polarised): from 1.8 min (24 atoms, 490 k-points) to 28 min (72 atoms, 30 k-points, cell with vacuum) on 16 vCPUs, summing to 61 min.", "Together these used 43 vCPU-hours.", "These runs were for 4 cuts of its faces together."]}}